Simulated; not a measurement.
{"formula": "PdTeBr2", "space_group": "P-1", "property": "orbital make-up of the electronic states", "method": {"name": "r²SCAN+rVV10, with Löwdin's projections of the states", "program": "our DFT code", "known_error": "In our tests on 61 crystals, our DFT code and VASP agreed within 0.05 eV on a centre and 1 point on a share nine times in ten, but another choice of orbitals often changes a share by 10 to 60% of itself, and typically moves a centre by 0.1 eV, or by 0.3 for an early metal's d and 0.7 for a metal's p."}, "notes": ["Our DFT code projects the states on free atoms' orbitals, made orthogonal by Löwdin's method, and our own script averages over energy, so counts and shares are approximate.", "A shell's centre is the mean energy of the middle 80% of its filled states, over all its element's atoms, and its marks are the means around their 10% and 90% points. Its count includes its share of the bonds, so a formally empty shell has one too.", "Energies are from the valence-band top, and states are counted down to −12 eV, or −17 for Te 5s, Te 5p and Br 4p. A shell may have gaps between its marks, so its centre is a mean and needn't be a level. Weight in a distant band can pull a mark far out, and the centre too.", "The shares of the highest filled and the lowest empty state are means over any states that are degenerate with them. Those within 0.3 eV can differ, since a flatter band nearby can outweigh that state.", "The rest of the states lies in shells that aren't named, such as most elements' outer s, or in no orbital, as between the atoms. Most metals' empty p shells aren't projected on, so their neighbours' counts and shares take in part of that weight.", "These states are calculated without spin–orbit coupling, which would split Br 4p and Te 5p."], "caution": "The crystal's structure or ground state is in some doubt; see the notes after the results.", "structure": {"cell": {"a": 4.04, "b": 6.824, "c": 8.331, "alpha": 70.05, "beta": 84.22, "gamma": 85.53}, "sites": [["Pd", "2i", 0.2347, 0.2565, 0.4897], ["Te", "2i", 0.3161, 0.991, 0.3297], ["Br", "2i", 0.1841, 0.4739, 0.6916], ["Br", "2i", 0.2949, 0.7908, 0.9338]], "relaxed_in": "r²SCAN+rVV10", "starting_structure": "a calculated one, made by putting other elements into a structure from the Materials Project or the Crystallography Open Database and relaxing it with the learned potential PET-OMat"}, "values": {"filled_shells": {"Pd 4d": {"electrons_per_atom": 9.1, "centre_eV": -2.71, "lower_mark_eV": -4.7, "upper_mark_eV": -1.1}, "Te 5s": {"electrons_per_atom": 1.9, "centre_eV": -11.24, "lower_mark_eV": -13.1, "upper_mark_eV": -5.2}, "Te 5p": {"electrons_per_atom": 3.6, "centre_eV": -3.61, "lower_mark_eV": -5.9, "upper_mark_eV": -0.8}, "Br 4p": {"electrons_per_atom": 5.3, "centre_eV": -2.55, "lower_mark_eV": -4.8, "upper_mark_eV": -0.8}}, "shares_within_0.3_eV_of_the_valence_band_top_percent": {"Br 4p": 44, "Pd 4d": 27, "Te 5p": 22, "Te 5s": 4, "the rest": 3}, "shares_within_0.3_eV_of_the_conduction_band_bottom_percent": {"Te 5p": 41, "Pd 4d": 28, "Br 4p": 25, "Te 5s": 1, "the rest": 5}, "shares_of_the_highest_filled_state_percent": {"Br 4p": 47, "Pd 4d": 24, "Te 5p": 22, "Te 5s": 3, "the rest": 4}, "shares_of_the_lowest_empty_state_percent": {"Te 5p": 41, "Br 4p": 26, "Pd 4d": 25, "Te 5s": 2, "the rest": 6}}, "ground_state": {"method": "r²SCAN+rVV10", "program": "our DFT code", "energy_above_hull_meV_per_atom": 0, "magnetic_order": "none"}, "notes_on_the_results": {"notes": ["The remaining notes are on the crystal's structure and ground state.", "Learned potentials relaxed some other structures of this formula and put them higher, and DFT didn't calculate them, so one may still be lower.", "In our tests on compounds of Rh, Ir, Pd, Pt or Au with oxygen or a halogen, so narrow a gap in r²SCAN+rVV10 was typically 45 to 65% narrower than HSE06's, which may itself be too wide."]}, "run_times": {"this_property": ["Our DFT code, r²SCAN+rVV10 single point with density of states (8 atoms, 140 k-points, 882-point k-mesh for the density of states): 31 s on 16 vCPUs (Intel Xeon)."]}}